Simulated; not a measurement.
{"formula": "Ag2HgCl2F2", "space_group": "C2/m", "property": "spin–orbit splittings at the band edges", "method": {"name": "r²SCAN with spin–orbit coupling", "program": "dft", "known_error": "In our tests on 11 semiconductors with no atom heavier than tellurium, r²SCAN's split-off energies were typically 5% under the measured ones (in Carrier and Wei, arXiv:cond-mat/0403409), while its gaps are usually too narrow, and its spin splittings have had only one test against measurement (Sakano et al., arXiv:1205.3005)."}, "notes": ["The bands, and so the gap, were made self-consistent with spin–orbit coupling, with no atom moved.", "The crystal has an inversion, which with time reversal keeps every level twofold, so no band's spins are split.", "Coordinates of k are in the reciprocal axes of the conventional cell.", "The remaining notes are on the crystal's structure and ground state.", "r²SCAN puts Cu's and Ag's filled d levels too high, so such a compound's gap is typically 1 to 2 eV too narrow, and can close."], "structure": {"cell": {"a": 12.819, "b": 3.854, "c": 6.232, "beta": 114.61}, "sites": [["Ag", "4i", 0.2215, 0, 0.725], ["Hg", "2a", 0, 0, 0], ["Cl", "4i", 0.4024, 0, 0.1765], ["F", "4i", 0.1655, 0, 0.3119]], "relaxed_in": "r²SCAN", "starting_structure": "a calculated one from the Alexandria database"}, "values": {"r²SCAN_gap_without_the_coupling_eV": 1.01, "r²SCAN_gap_with_the_coupling_eV": 0.97, "valence_top_at": "near k = (1.01, 0, −0.49)", "conduction_bottom_at": "Γ", "valence_spin_splitting_meV": 0, "valence_spin_splitting_coefficient_α_eV_Å": 0, "conduction_spin_splitting_meV": 0, "conduction_spin_splitting_coefficient_α_eV_Å": 0}, "ground_state": {"method": "r²SCAN", "program": "dft", "energy_above_hull_meV_per_atom": 50, "magnetic_order": "none"}, "notes_on_the_results": {"notes": ["Without the coupling, neither edge is a threefold level that lies clear of the other bands, so no split-off energy is given."]}, "run_times": {"this_property": ["r²SCAN+SOC single point with band energies (7 atoms, 64 k-points, with a search for the band edges over many further k-points): 20 s on 16 vCPUs (Intel Xeon)."]}}